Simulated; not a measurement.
{"formula": "Ca2NiO4", "space_group": "I4/mmm", "property": "magnetic ordering temperature, exchange couplings and magnons", "method": {"name": "r²SCAN linear response, with a classical Monte Carlo", "program": "The DFT code and UppASD 6.0.2", "known_error": "For each of ten metals of 3d elements in our tests, it gave too high an ordering temperature, by a factor of up to two, and for SrFeO₃ by four."}, "notes": ["The spins are turned slightly, with all the electrons free to relax, and the energy is mapped on E = −Σ J e·e over pairs of unit vectors, so a positive J favours parallel spins.", "The response is on a k-mesh of 1,125 points, with 82 empty bands and a smearing of 0.1 eV.", "The response leaves out the U with which the crystal was relaxed.", "The Curie–Weiss temperature is much rougher than an ordering temperature, and can have the wrong sign where couplings compete.", "A coupling's neighbours are the number of such pairs that an atom of its first site has, on average.", "The remaining notes are on the crystal's structure and ground state.", "r²SCAN+U can choose the wrong magnetic order, or give one to a crystal that really has none."], "caution": "Some of these results are doubtful; see the notes after them.", "values": {"curie_temperature_K": 77, "mean_field_temperature_K": 159, "curie_weiss_temperature_K": 159, "model_keeps_the_order": true, "magnon_bandwidth_meV": 517, "mean_spins_within_spheres_μB": {"Ni": 0.31}, "chief_couplings": [{"pair": "Ni–Ni", "distance_Å": 3.72, "neighbours": 4, "J_meV": 11.8}, {"pair": "Ni–Ni", "distance_Å": 5.26, "neighbours": 4, "J_meV": -3.6}, {"pair": "Ni–Ni", "distance_Å": 6.37, "neighbours": 8, "J_meV": 0.07}, {"pair": "Ni–Ni", "distance_Å": 7.44, "neighbours": 4, "J_meV": 4.0}, {"pair": "Ni–Ni", "distance_Å": 8.32, "neighbours": 8, "J_meV": -1.2}, {"pair": "Ni–Ni", "distance_Å": 11.16, "neighbours": 4, "J_meV": 1.0}]}, "structure": {"cell": {"a": 3.719, "c": 11.593}, "sites": [["Ca", "4e", 0, 0, 0.3592], ["Ni", "2a", 0, 0, 0], ["O", "4c", 0, 0.5, 0], ["O", "4e", 0, 0, 0.1629]], "relaxed_in": "r²SCAN+U (U = 2.4 eV on Ni)", "starting_structure": "a calculated one from the Open Quantum Materials Database"}, "ground_state": {"method": "r²SCAN+U", "program": "dft", "energy_above_hull_meV_per_atom": 70, "magnetic_order": "ferrimagnetic"}, "notes_on_the_results": {"notes": ["An oxide or a halide without a gap is often a false metal, whose couplings can be far from the real crystal's.", "In this calculation it is a metal.", "All of one atom's couplings add up to: Ni +41.1 meV. The model fades them out between 7 and 14 Å, and each sum is of the faded ones, though the chief couplings are given whole.", "In the model this order is stable against every small turn, so no spiral, canting or other order lies lower.", "Moments this small change their size as they turn, which the model leaves out, so the temperatures may be wrong by a factor of two or more. Couplings that oppose this order cancel 37% of those that favour it. The Monte Carlo's figure is sensitive to errors in that share.", "The magnons are from linear spin-wave theory without anisotropy, and the stiffness D of ħω = Dq² is 5760 meV Å², the geometric mean of three principal values that run from 1000 to 14000. That is an exchange stiffness A of 0.61 pJ/m. The stiffness is for the crystal's own net moment, which is 0.07 times the sum of the model's spins. With the two so far apart, neither stiffness is given as a value. The higher magnons would be broadened by the electrons' spin flips.", "The remaining notes are on the crystal's structure and ground state.", "Another structure of this formula, one built by analogy with a form of Ca₂MnO₄, in space group I4_1/acd, lies 17 meV per atom below the crystal.", "The crystal comes out as a metal with its U, which suits insulators: a U favours moments, and an order of charges or orbitals that would open a gap can be missed."]}, "run_times": {"this_property": ["r²SCAN single point (7 atoms, 200 k-points, spin-polarised, light settings): 17 s on 4 vCPUs (AMD EPYC).", "r²SCAN single point with exchange couplings (7 atoms, 1,125 k-points, spin-polarised): 3.5 min on 16 vCPUs (AMD EPYC).", "UppASD, classical Heisenberg Monte Carlo temperature scan with the model's ground state and spin waves (1 spin and 67 couplings per cell, supercells of some thousands of spins): 44 s on 16 vCPUs (AMD EPYC).", "Together these used 69 vCPU-minutes."]}}